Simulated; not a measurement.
{"series": "Sb adatoms on Si(100), with different endings", "what_changes": "the surface's ending", "about": "These values are gathered from the members' own records, and the series may have further members that aren't given here. A pair of members is compared in the methods that have both. The methods disagree on it if two put it in opposite orders, each by more than any stated margin, and it's otherwise too close to tell if one is within that margin. Signs are counted likewise. A percentage is null where the mean size is within the margin. Agreement between methods doesn't show that they're right.", "quantities": [{"quantity": "barrier for hopping, in the easiest direction, in eV", "methods_and_checks": ["Plane-wave PAW in the DFT code. Sites and paths were searched on a learned potential that was corrected to each member's first method, and were converged in every semilocal one, while any hybrid's values are single points. A barrier for hopping is the highest saddle on the lowest route that was found from the adatom's lowest site to a copy of it, less that site's energy. On flat faces, mostly of metals, r²SCAN+rVV10's barriers have a median error of 26% against 87 measurements, which misses our mark of 20%. Only 9 of them weren't on metals."], "members": [{"member": "Si(100)-(2×1), with one Cl on each dimer atom", "note": "Its own record lists a doubt, and the adatom is only metastable on the surface. A rearranged structure has an adsorption energy of -1.33 eV in r²SCAN+rVV10.", "r²SCAN+rVV10": 0.035, "rev-vdW-DF2": 0.035, "PBEsol": 0.023}, {"member": "Si(100)-(2×1), with one H on each dimer atom", "note": "Its own record lists a doubt. The search's lowest site opens no bond of the surface's caps. A separate start, with the atom inside one of the surface's bonds to H, ended with one Si–H bond open, 0.67 eV higher in r²SCAN+rVV10. That is only a local minimum, and other such structures, which can be far lower, weren't sought.", "r²SCAN+rVV10": 1.964, "rev-vdW-DF2": 1.8, "PBEsol": 1.534, "HSE06": 1.946}, {"member": "bare Si(100), with buckled dimers (p(2×2))", "note": "Its own record lists a doubt, and the adatom is only metastable on the surface.", "r²SCAN+rVV10": 0.451, "rev-vdW-DF2": 0.368, "PBEsol": 0.492, "HSE06": 0.6}], "agreement": {"margin": 0.02, "all methods": {"on_each_member's_sign": {"agree": 3, "disagree": 0}, "on_each_pair's_order": {"agree": 3, "disagree": 0}}, "rev-vdW-DF2 against r²SCAN+rVV10": {"on_each_member's_sign": {"agree": 3, "disagree": 0}, "on_each_pair's_order": {"agree": 3, "disagree": 0}, "mean_difference": -0.0823, "mean_absolute_difference_as_percent_of_the_mean_size": 10.1, "mean_absolute_difference_in_changes_between_members_as_percent_of_their_mean_size": 8.5}, "PBEsol against r²SCAN+rVV10": {"on_each_member's_sign": {"agree": 3, "disagree": 0}, "on_each_pair's_order": {"agree": 3, "disagree": 0}, "mean_difference": -0.134, "mean_absolute_difference_as_percent_of_the_mean_size": 19.7, "mean_absolute_difference_in_changes_between_members_as_percent_of_their_mean_size": 24.4}, "HSE06 against r²SCAN+rVV10": {"on_each_member's_sign": {"agree": 2, "disagree": 0}, "on_each_pair's_order": {"agree": 1, "disagree": 0}, "mean_difference": 0.0655, "mean_absolute_difference_as_percent_of_the_mean_size": 6.9, "mean_absolute_difference_in_changes_between_members_as_percent_of_their_mean_size": 11.0}}}, {"quantity": "barrier for hopping, in any other direction, in eV", "methods_and_checks": ["Plane-wave PAW in the DFT code. Sites and paths were searched on a learned potential that was corrected to each member's first method, and were converged in every semilocal one, while any hybrid's values are single points. A barrier for hopping is the highest saddle on the lowest route that was found from the adatom's lowest site to a copy of it, less that site's energy. On flat faces, mostly of metals, r²SCAN+rVV10's barriers have a median error of 26% against 87 measurements, which misses our mark of 20%. Only 9 of them weren't on metals."], "members": [{"member": "Si(100)-(2×1), with one Cl on each dimer atom", "note": "Its own record lists a doubt, and the adatom is only metastable on the surface. A rearranged structure has an adsorption energy of -1.33 eV in r²SCAN+rVV10.", "r²SCAN+rVV10": 0.044, "rev-vdW-DF2": 0.046, "PBEsol": 0.035}, {"member": "Si(100)-(2×1), with one H on each dimer atom", "note": "Its own record lists a doubt. The search's lowest site opens no bond of the surface's caps. A separate start, with the atom inside one of the surface's bonds to H, ended with one Si–H bond open, 0.67 eV higher in r²SCAN+rVV10. That is only a local minimum, and other such structures, which can be far lower, weren't sought.", "r²SCAN+rVV10": 1.993, "rev-vdW-DF2": 1.808, "PBEsol": 1.608, "HSE06": 2.016}, {"member": "bare Si(100), with buckled dimers (p(2×2))", "note": "Its own record lists a doubt, and the adatom is only metastable on the surface.", "r²SCAN+rVV10": 1.026, "rev-vdW-DF2": 0.859, "PBEsol": 0.946, "HSE06": 1.311}], "agreement": {"margin": 0.02, "all methods": {"on_each_member's_sign": {"agree": 3, "disagree": 0}, "on_each_pair's_order": {"agree": 3, "disagree": 0}}, "rev-vdW-DF2 against r²SCAN+rVV10": {"on_each_member's_sign": {"agree": 3, "disagree": 0}, "on_each_pair's_order": {"agree": 3, "disagree": 0}, "mean_difference": -0.117, "mean_absolute_difference_as_percent_of_the_mean_size": 11.6, "mean_absolute_difference_in_changes_between_members_as_percent_of_their_mean_size": 9.6}, "PBEsol against r²SCAN+rVV10": {"on_each_member's_sign": {"agree": 3, "disagree": 0}, "on_each_pair's_order": {"agree": 3, "disagree": 0}, "mean_difference": -0.158, "mean_absolute_difference_as_percent_of_the_mean_size": 15.5, "mean_absolute_difference_in_changes_between_members_as_percent_of_their_mean_size": 19.3}, "HSE06 against r²SCAN+rVV10": {"on_each_member's_sign": {"agree": 2, "disagree": 0}, "on_each_pair's_order": {"agree": 1, "disagree": 0}, "mean_difference": 0.154, "mean_absolute_difference_as_percent_of_the_mean_size": 10.2, "mean_absolute_difference_in_changes_between_members_as_percent_of_their_mean_size": 27.1}}}, {"quantity": "adsorption energy, in eV", "methods_and_checks": ["Plane-wave PAW in the DFT code. Sites and paths were searched on a learned potential that was corrected to each member's first method, and were converged in every semilocal one, while any hybrid's values are single points. An adsorption energy is from the clean slab and the free atom, and is negative where the atom binds. Against 26 measured adsorption energies of metal atoms, nearly all on metals, r²SCAN+rVV10's median error is 26% (0.53 eV; always guessing the measured median gives 15%), and it binds too strongly in 21. That misses our mark of 10%."], "members": [{"member": "Si(100)-(2×1), with one Cl on each dimer atom", "note": "Its own record lists a doubt, and the adatom is only metastable on the surface. A rearranged structure has an adsorption energy of -1.33 eV in r²SCAN+rVV10.", "r²SCAN+rVV10": -0.154, "rev-vdW-DF2": -0.175, "PBEsol": -0.08, "HSE06+D3(BJ)": -0.226}, {"member": "Si(100)-(2×1), with one H on each dimer atom", "note": "Its own record lists a doubt. The search's lowest site opens no bond of the surface's caps. A separate start, with the atom inside one of the surface's bonds to H, ended with one Si–H bond open, 0.67 eV higher in r²SCAN+rVV10. That is only a local minimum, and other such structures, which can be far lower, weren't sought.", "r²SCAN+rVV10": -2.14, "rev-vdW-DF2": -2.205, "PBEsol": -2.215, "HSE06+D3(BJ)": -2.299}, {"member": "Si(100)-(2×1), with one OH and one H on each dimer, and every OH on the same side of the row", "note": "Its own record lists a doubt. The search's lowest site opens no bond of the surface's caps. A separate start, with the atom inside one of the surface's bonds to H, ended with one Si–H bond open, 0.63 eV higher in r²SCAN+rVV10. That is only a local minimum, and other such structures, which can be far lower, weren't sought.", "r²SCAN+rVV10": -2.138, "rev-vdW-DF2": -2.178, "PBEsol": -2.174, "HSE06+D3(BJ)": -2.273}, {"member": "bare Si(100), with buckled dimers (p(2×2))", "note": "Its own record lists a doubt, and the adatom is only metastable on the surface.", "r²SCAN+rVV10": -2.995, "rev-vdW-DF2": -2.965, "PBEsol": -3.276, "HSE06+D3(BJ)": -3.031}], "agreement": {"margin": 0.02, "all methods": {"on_each_member's_sign": {"agree": 4, "disagree": 0}, "on_each_pair's_order": {"agree": 5, "disagree": 0, "too_close_to_tell": 1}}, "rev-vdW-DF2 against r²SCAN+rVV10": {"on_each_member's_sign": {"agree": 4, "disagree": 0}, "on_each_pair's_order": {"agree": 5, "disagree": 0, "too_close_to_tell": 1}, "mean_difference": -0.024, "mean_absolute_difference_as_percent_of_the_mean_size": 2.1, "mean_absolute_difference_in_changes_between_members_as_percent_of_their_mean_size": 3.6}, "PBEsol against r²SCAN+rVV10": {"on_each_member's_sign": {"agree": 4, "disagree": 0}, "on_each_pair's_order": {"agree": 5, "disagree": 0, "too_close_to_tell": 1}, "mean_difference": -0.0795, "mean_absolute_difference_as_percent_of_the_mean_size": 6.3, "mean_absolute_difference_in_changes_between_members_as_percent_of_their_mean_size": 13.0}, "HSE06+D3(BJ) against r²SCAN+rVV10": {"on_each_member's_sign": {"agree": 4, "disagree": 0}, "on_each_pair's_order": {"agree": 5, "disagree": 0, "too_close_to_tell": 1}, "mean_difference": -0.101, "mean_absolute_difference_as_percent_of_the_mean_size": 5.4, "mean_absolute_difference_in_changes_between_members_as_percent_of_their_mean_size": 5.1}}}]}